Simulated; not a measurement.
{"material": "amorphous SiO₂/largely crystalline HfO₂ with an oxide layer of 75% V and 25% Dy", "family": "dipole layers between amorphous silica and largely crystalline hafnia", "design": {"dopant": "V", "codopant": "Dy", "share": 25}, "added_cations_1e14_per_cm2": {"Dy": 1.81, "V": 5.44}, "method": "Learned potentials made this structure. NEP89 quenched the two films, and PET-MAD relaxed them, and then, with every mass set to 25 u, melted the middle of the stack at 5000 K, held it at 3200 K for 4.5 ps, cooled it to 1400 K in 9 ps and then to 100 K, and relaxed it. r²SCAN in our DFT code at 500 eV (PAW, Γ point, dipole correction) then relaxed it for up to 12 steps, towards 0.12 eV/Å. Atoms tagged 0 stayed where the potentials put them, and those tagged 2 moved as one body. The undoped stacks' and crystalline oxides' values were calculated beforehand in our DFT code, with the same PAW files. A threshold shift is the vacuum step of a blank, which is the same stack with a layer of HfO₂, less this stack's. The learned potential is poor for open 4f shells, so it melted Y in place of Dy, and only the DFT relaxation tells the two apart. There Dy is trivalent, with its 4f electrons held in the core, so their levels are left out of the gap.", "check_against_measurements": "This method missed its check: for six elements, differences between mean shifts were 0.32 V off, where 0.25 was allowed and predicting no change gives 0.44. That supports a large change's direction, and not its size. The other quantities are unchecked. Measured with Dy alone, in other stacks: about −0.25 V from a 1 nm cap, of which an unknown share reached the interface (Van Elshocht et al., Journal of Vacuum Science and Technology B 27, 209, 2009). No measured shift was compared for V.", "limits": "There is no silicon channel, gate metal or fixed charge, and the layer was put at the interface by hand. The potentials have no explicit long-range electrostatics. PET-MAD's energies favour large dipoles more than r²SCAN's do, so it probably exaggerates differences between layers. The slab's free faces can set its gap. The melt's height is fixed by an assumed volume for each oxide, which the added thickness mostly repeats.", "note": "This is one small glass. Its step scatters from glass to glass by 0.6 to 1.2 V, depending on the layer, so only the mean of many is a prediction. A state's shares are as our DFT code divides it among the atoms, and another division would give other shares.", "caution": "Some of these results are doubtful; see the notes after them.", "zero_of_the_shifts": "The blank only adds HfO₂ to HfO₂, which should shift nothing, yet its vacuum step lies 0.26 ± 0.05 V from that of the stack with no layer, for an unknown cause. So the zero of these shifts is unsure by about that much, and those from the blank were mostly more negative than the measured ones. This layer's mean shift is negative from the blank and positive from the stack with no layer, so the calculation doesn't show which way it moves a threshold.", "threshold_shift_of_all_cells_V": {"mean": -0.246, "standard_error": 0.07, "cells": 124, "mean_from_the_stack_with_no_layer": 0.017}, "r2SCAN": {"vacuum_step_hafnia_less_silica_eV": -0.381, "slab_gap_eV": 1.287, "highest_filled_state_shares": {"O": 0.95, "Si": 0.0, "Hf": 0.05, "V": 0.0, "Dy": 0.0}, "lowest_empty_state_shares": {"O": 0.26, "Si": 0.02, "Hf": 0.0, "V": 0.72, "Dy": 0.0}, "threshold_shift_V": -1.08, "largest_force_left_eV_per_angstrom": 0.069, "dopants": {"Dy": {"effective_coordination_number": 4.61, "oxygen_bond_angstrom": 2.233, "share_of_its_oxygens_on_Si": 0.27, "share_of_its_oxygens_on_Hf": 0.36}, "V": {"effective_coordination_number": 3.82, "oxygen_bond_angstrom": 1.715, "share_of_its_oxygens_on_Si": 0.14, "share_of_its_oxygens_on_Hf": 0.59}}, "Si_O_Si_bridges": 44, "oxygens_on_one_Si": 8, "O_O_bonds": 0}, "structure_from_the_learned_potentials": {"cell_angstrom": [10.5, 10.5, 30.0], "elements": "O Si O O O O O O O O O O O Si Si Si O O Si Si O O O O Si Si O Si Si O Si O Si O O O O Si O Si Si O O O Si O O O O O Si O O O O O O O Si O Si O Si O O Si Si Si Si O O O Hf O O Hf Hf O O O O O O O O O O O O Hf O O O Hf O Hf O O O O O O Hf O Hf O O Hf Hf Hf O O Hf O O O Hf Hf O O O O Hf O Hf Hf O Hf O Hf O Hf O O Hf Hf O O O Hf O O O Hf O V O O O V V V O Dy O O O O V O O V O O O O Dy O O O", "tags": "01100111000100001100110111110001100100111000001010010110000111100011001111121122222111212221111211212221112211212222112211212122112221122211121211111111111111111111111111", "positions_angstrom": [[9.02, 7.674, 6.199], [8.781, 8.127, 12.153], [0.733, 6.34, 10.837], [6.569, 7.898, 8.809], [5.704, 0.952, 7.85], [8.349, 0.95, 14.67], [5.067, 8.658, 11.496], [2.809, 1.872, 9.494], [7.184, 9.766, 6.261], [5.627, 4.313, 5.633], [6.888, 3.154, 7.517], [10.297, 4.359, 12.697], [9.786, 10.264, 6.158], [10.114, 6.482, 6.537], [3.222, 9.884, 6.479], [6.782, 3.162, 5.889], [8.936, 6.497, 12.216], [5.582, 7.752, 16.509], [4.653, 4.762, 6.898], [9.652, 3.538, 6.173], [5.68, 6.196, 10.546], [3.194, 7.002, 10.745], [3.261, 10.345, 8.031], [6.004, 2.517, 9.91], [4.633, 7.099, 11.395], [2.09, 6.134, 9.966], [1.676, 10.288, 10.527], [0.707, 8.96, 14.097], [9.175, 4.836, 8.795], [6.327, 1.685, 5.399], [5.993, 0.391, 6.326], [6.936, 10.046, 10.185], [1.137, 0.595, 11.889], [0.166, 2.249, 6.032], [3.303, 5.57, 6.474], [6.631, 3.068, 12.563], [5.41, 5.811, 7.864], [2.508, 6.942, 6.891], [10.107, 0.959, 12.114], [5.631, 2.323, 11.485], [7.747, 8.851, 9.459], [2.224, 7.022, 8.483], [3.272, 8.268, 6.398], [9.987, 6.098, 8.129], [8.67, 9.215, 6.689], [1.891, 0.118, 5.858], [8.801, 8.288, 10.543], [4.352, 3.371, 7.735], [1.893, 2.081, 11.868], [10.084, 5.055, 5.726], [0.534, 0.724, 6.561], [9.623, 4.47, 10.287], [1.067, 7.062, 6.179], [5.255, 4.93, 14.758], [4.451, 6.406, 12.87], [8.748, 9.251, 8.311], [8.274, 3.358, 5.317], [9.363, 3.619, 7.756], [5.638, 2.512, 8.324], [4.174, 3.028, 11.55], [6.264, 9.752, 11.629], [7.417, 9.012, 12.561], [10.049, 5.438, 11.568], [4.597, 10.316, 5.759], [0.81, 0.624, 8.19], [6.348, 6.304, 9.064], [2.757, 2.932, 10.731], [1.798, 6.351, 15.611], [2.168, 0.381, 9.08], [7.698, 5.417, 9.059], [4.31, 8.557, 14.145], [2.401, 4.465, 10.141], [8.003, 6.752, 18.836], [9.957, 0.887, 17.266], [1.712, 1.137, 19.024], [1.959, 0.833, 24.25], [3.778, 8.363, 17.525], [3.106, 9.751, 16.291], [3.708, 7.231, 24.682], [3.708, 10.038, 24.622], [7.206, 10.04, 24.63], [7.209, 1.982, 24.68], [3.708, 4.789, 24.628], [2.122, 1.634, 16.014], [7.176, 3.646, 21.028], [3.899, 6.052, 21.176], [8.948, 4.836, 22.674], [6.37, 6.248, 19.734], [8.957, 7.557, 22.866], [8.957, 0.835, 24.252], [5.456, 10.084, 22.669], [10.235, 3.632, 17.581], [3.381, 6.853, 15.858], [8.871, 3.191, 20.02], [3.748, 0.753, 20.532], [1.958, 6.083, 24.254], [7.115, 9.09, 21.044], [5.276, 3.47, 18.942], [8.947, 10.084, 22.668], [6.601, 7.032, 14.3], [7.206, 4.791, 24.636], [5.457, 4.835, 22.673], [5.459, 0.834, 24.254], [1.28, 7.461, 14.485], [0.717, 4.957, 18.942], [7.116, 1.033, 16.99], [3.708, 1.979, 24.68], [0.209, 3.42, 23.154], [3.336, 2.457, 19.293], [1.262, 0.104, 17.109], [1.956, 4.831, 22.672], [9.114, 1.242, 20.099], [3.71, 8.669, 23.151], [1.959, 2.305, 22.863], [5.458, 7.556, 22.869], [1.955, 10.08, 22.667], [5.335, 9.944, 20.48], [5.468, 4.712, 20.59], [0.206, 10.039, 24.62], [0.209, 7.231, 24.68], [3.516, 8.699, 20.927], [2.269, 3.783, 18.169], [0.209, 8.668, 23.15], [10.197, 2.865, 15.129], [7.208, 3.425, 23.157], [2.002, 10.152, 20.37], [7.21, 7.233, 24.683], [3.709, 3.42, 23.154], [5.102, 9.154, 18.716], [8.874, 2.379, 16.626], [0.21, 1.98, 24.679], [8.957, 6.086, 24.257], [5.46, 2.307, 22.868], [6.398, 1.052, 19.74], [8.928, 9.854, 20.485], [5.459, 6.084, 24.258], [8.958, 2.308, 22.866], [0.207, 4.79, 24.625], [0.268, 9.239, 20.975], [1.297, 3.453, 16.205], [3.763, 3.484, 20.948], [1.958, 7.554, 22.865], [4.602, 1.466, 17.83], [7.208, 8.674, 23.154], [1.06, 6.118, 17.046], [6.133, 1.979, 18.366], [0.265, 3.649, 20.493], [3.549, 6.702, 18.715], [7.742, 3.037, 18.272], [2.964, 7.012, 20.259], [4.693, 7.029, 14.478], [7.294, 0.034, 15.56], [8.769, 8.526, 19.004], [9.2, 2.617, 13.185], [9.223, 5.349, 19.34], [8.028, 8.92, 15.841], [7.893, 6.336, 16.85], [1.922, 4.862, 14.982], [5.958, 3.499, 14.337], [5.613, 0.722, 12.0], [1.368, 6.435, 20.187], [7.097, 7.463, 15.86], [1.698, 10.103, 13.202], [4.803, 2.328, 14.653], [5.824, 10.38, 14.865], [9.966, 8.733, 13.074], [3.626, 0.45, 14.636], [0.463, 9.682, 15.49], [7.412, 3.322, 15.22], [2.084, 9.12, 18.586]]}, "structure_after_r2SCAN": {"cell_angstrom": [10.5, 10.5, 30.0], "elements": "O Si O O O O O O O O O O O Si Si Si O O Si Si O O O O Si Si O Si Si O Si O Si O O O O Si O Si Si O O O Si O O O O O Si O O O O O O O Si O Si O Si O O Si Si Si Si O O O Hf O O Hf Hf O O O O O O O O O O O O Hf O O O Hf O Hf O O O O O O Hf O Hf O O Hf Hf Hf O O Hf O O O Hf Hf O O O O Hf O Hf Hf O Hf O Hf O Hf O O Hf Hf O O O Hf O O O Hf O V O O O V V V O Dy O O O O V O O V O O O O Dy O O O", "tags": "01100111000100001100110111110001100100111000001010010110000111100011001111121122222111212221111211212221112211212222112211212122112221122211121211111111111111111111111111", "positions_angstrom": [[9.02, 7.674, 6.199], [8.774, 8.171, 12.126], [0.726, 6.406, 10.786], [6.569, 7.898, 8.809], [5.704, 0.952, 7.85], [8.493, 0.989, 14.461], [5.101, 8.675, 11.407], [2.796, 1.885, 9.482], [7.184, 9.766, 6.261], [5.627, 4.313, 5.633], [6.888, 3.154, 7.517], [10.396, 4.452, 12.667], [9.786, 10.264, 6.158], [10.114, 6.482, 6.537], [3.222, 9.884, 6.479], [6.782, 3.162, 5.889], [8.948, 6.54, 12.205], [5.701, 7.697, 16.227], [4.653, 4.762, 6.898], [9.652, 3.538, 6.173], [5.674, 6.181, 10.526], [3.195, 7.021, 10.744], [3.261, 10.345, 8.031], [6.024, 2.526, 9.888], [4.648, 7.116, 11.357], [2.095, 6.158, 9.958], [1.697, 10.279, 10.508], [0.781, 8.951, 13.962], [9.175, 4.836, 8.795], [6.327, 1.685, 5.399], [5.993, 0.391, 6.326], [6.937, 10.097, 10.138], [1.158, 0.616, 11.844], [0.166, 2.249, 6.032], [3.303, 5.57, 6.474], [6.674, 3.151, 12.449], [5.41, 5.811, 7.864], [2.508, 6.942, 6.891], [10.136, 1.022, 11.998], [5.638, 2.372, 11.451], [7.727, 8.871, 9.442], [2.224, 7.022, 8.483], [3.272, 8.268, 6.398], [9.987, 6.098, 8.129], [8.67, 9.215, 6.689], [1.891, 0.118, 5.858], [8.763, 8.283, 10.518], [4.352, 3.371, 7.735], [1.956, 2.078, 11.87], [10.084, 5.055, 5.726], [0.534, 0.724, 6.561], [9.628, 4.496, 10.294], [1.067, 7.062, 6.179], [5.446, 5.045, 14.751], [4.521, 6.418, 12.823], [8.748, 9.251, 8.311], [8.274, 3.358, 5.317], [9.363, 3.619, 7.756], [5.638, 2.512, 8.324], [4.187, 3.08, 11.509], [6.263, 9.8, 11.58], [7.437, 9.113, 12.512], [10.072, 5.508, 11.546], [4.597, 10.316, 5.759], [0.81, 0.624, 8.19], [6.348, 6.304, 9.064], [2.76, 2.958, 10.714], [1.924, 6.349, 15.31], [2.168, 0.381, 9.08], [7.698, 5.417, 9.059], [4.493, 8.648, 13.979], [2.388, 4.487, 10.129], [8.211, 6.824, 18.548], [10.106, 0.897, 17.028], [1.875, 1.241, 18.719], [2.104, 0.987, 23.897], [3.942, 8.483, 17.255], [3.268, 9.864, 16.02], [3.853, 7.386, 24.329], [3.853, 10.193, 24.269], [7.352, 10.195, 24.277], [7.355, 2.136, 24.328], [3.854, 4.944, 24.274], [2.232, 1.715, 15.729], [7.282, 3.784, 20.69], [4.019, 6.2, 20.868], [9.094, 4.99, 22.321], [6.536, 6.389, 19.396], [9.102, 7.712, 22.513], [9.103, 0.99, 23.899], [5.602, 10.238, 22.316], [10.404, 3.63, 17.4], [3.449, 6.963, 15.641], [9.013, 3.304, 19.782], [3.912, 0.883, 20.215], [2.104, 6.238, 23.902], [7.268, 9.227, 20.689], [5.427, 3.619, 18.6], [9.093, 10.239, 22.315], [6.782, 7.066, 14.047], [7.352, 4.946, 24.283], [5.603, 4.99, 22.32], [5.605, 0.989, 23.901], [1.37, 7.436, 14.195], [0.889, 4.979, 18.723], [7.302, 1.079, 16.795], [3.853, 2.134, 24.327], [0.354, 3.575, 22.801], [3.537, 2.551, 18.969], [1.43, 0.174, 16.868], [2.101, 4.986, 22.319], [9.261, 1.355, 19.755], [3.856, 8.824, 22.798], [2.104, 2.46, 22.51], [5.604, 7.711, 22.516], [2.101, 10.235, 22.314], [5.497, 10.07, 20.147], [5.603, 4.874, 20.251], [0.351, 10.194, 24.267], [0.354, 7.386, 24.327], [3.678, 8.837, 20.59], [2.439, 3.859, 17.883], [0.354, 8.823, 22.797], [10.329, 2.936, 14.925], [7.354, 3.58, 22.804], [2.16, 10.292, 20.088], [7.355, 7.388, 24.33], [3.854, 3.575, 22.801], [5.305, 9.303, 18.36], [9.059, 2.413, 16.434], [0.355, 2.135, 24.326], [9.102, 6.24, 23.904], [5.606, 2.462, 22.515], [6.528, 1.224, 19.48], [9.086, 9.972, 20.14], [5.605, 6.239, 23.905], [9.104, 2.463, 22.513], [0.352, 4.944, 24.272], [0.422, 9.364, 20.631], [1.446, 3.556, 15.961], [3.914, 3.633, 20.593], [2.104, 7.709, 22.512], [4.778, 1.586, 17.497], [7.353, 8.829, 22.801], [1.153, 6.02, 16.706], [6.293, 2.128, 18.086], [0.426, 3.729, 20.282], [3.715, 6.81, 18.42], [7.89, 3.144, 18.013], [3.083, 7.15, 19.942], [4.834, 7.132, 14.381], [7.432, 0.092, 15.367], [8.957, 8.6, 18.688], [9.246, 2.705, 13.052], [9.396, 5.395, 19.059], [8.133, 8.966, 15.652], [8.098, 6.364, 16.57], [2.16, 4.878, 14.674], [6.09, 3.623, 14.239], [5.581, 0.765, 11.962], [1.492, 6.56, 19.845], [7.264, 7.478, 15.605], [1.726, 10.13, 13.112], [4.925, 2.467, 14.537], [5.936, 10.507, 14.715], [9.978, 8.794, 12.998], [3.756, 0.596, 14.399], [0.587, 9.573, 15.401], [7.589, 3.367, 15.02], [2.262, 9.204, 18.32]]}, "notes_on_the_results": {"known_limit": "Where our DFT code holds a lanthanide's 4f shell in the core, it uses pslibrary's PAW files with an added f projector. That projector was set by agreement with VASP, so a repeat in VASP isn't wholly independent. "}, "run_times": ["melt and quench of 2 cells with the learned potential PET-MAD, 64 runs (170 atoms): 2,067 to 5,485 s each on 4 vCPUs (AMD EPYC, Intel Xeon).", "r²SCAN relaxation in our DFT code, 127 runs (170 atoms): 118 to 1,572 s each on 16 vCPUs (AMD EPYC, Intel Xeon).", "HSE06 single point in our DFT code, 4 runs (170 atoms): 917 to 1,765 s each on 16 vCPUs (AMD EPYC, Intel Xeon)."]}